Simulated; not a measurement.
{"formula": "Fr2TlBiCl6", "space_group": "P2_1/c", "property": "orbital make-up of the electronic states", "method": {"name": "r²SCAN+rVV10, with Löwdin's projections of the states", "program": "our DFT code", "known_error": "In our tests on 61 crystals, our DFT code and VASP agreed within 0.05 eV on a centre and 1 point on a share nine times in ten, but another choice of orbitals often changes a share by 10 to 60% of itself, and typically moves a centre by 0.1 eV, or by 0.3 for an early metal's d and 0.7 for a metal's p."}, "notes": ["Our DFT code projects the states on free atoms' orbitals, made orthogonal by Löwdin's method, and our own script averages over energy, so counts and shares are approximate.", "A shell's centre is the mean energy of the middle 80% of its filled states, over all its element's atoms, and its marks are the means around their 10% and 90% points. Its count includes its share of the bonds, so a formally empty shell has one too.", "Energies are from the valence-band top, and states are counted down to −17 eV. A shell may have gaps between its marks, so its centre is a mean and needn't be a level. Weight in a distant band can pull a mark far out, and the centre too.", "The shares of the highest filled and the lowest empty state are means over any states that are degenerate with them. Those within 0.3 eV can differ, since a flatter band nearby can outweigh that state.", "The rest of the states lies in shells that aren't named, such as most elements' outer s, or in no orbital, as between the atoms. Most metals' empty p shells aren't projected on, so their neighbours' counts and shares take in part of that weight.", "These states are calculated without spin–orbit coupling, which would split Bi 6p and Tl 6p.", "The remaining notes are on the crystal's structure and ground state.", "Nearly all the compounds of Fr from which the hull is built are copies of like elements' compounds, so a missing competing phase is likelier than usual.", "Without spin–orbit coupling, the gap in r²SCAN+rVV10 of a compound of Pb, Bi or Po can be far wider than the real one, as it is in PbTe and Bi₂Te₃.", "With spin–orbit coupling a gap in r²SCAN+rVV10 is usually too narrow, so it needn't be nearer the real one than the gap without."], "values": {"filled_shells": {"Tl 6s": {"electrons_per_atom": 1.9, "centre_eV": -3.75, "lower_mark_eV": -5.6, "upper_mark_eV": -0.9}, "Tl 6p": {"electrons_per_atom": 0.8, "centre_eV": null, "lower_mark_eV": null, "upper_mark_eV": -2.2}, "Bi 6s": {"electrons_per_atom": 2.0, "centre_eV": -9.87, "lower_mark_eV": -14.1, "upper_mark_eV": -2.3}, "Bi 6p": {"electrons_per_atom": 1.9, "centre_eV": null, "lower_mark_eV": null, "upper_mark_eV": -3.3}, "Cl 3p": {"electrons_per_atom": 5.6, "centre_eV": -2.68, "lower_mark_eV": -4.4, "upper_mark_eV": -1.9}}, "shares_within_0.3_eV_of_the_valence_band_top_percent": {"Cl 3p": 60, "Tl 6s": 25, "Bi 6s": 10, "Bi 6p": 2, "Tl 6p": 1, "the rest": 1}, "shares_within_0.3_eV_of_the_conduction_band_bottom_percent": {"Bi 6p": 47, "Tl 6p": 30, "Cl 3p": 10, "the rest": 13}, "shares_of_the_highest_filled_state_percent": {"Cl 3p": 62, "Tl 6s": 26, "Bi 6s": 10, "the rest": 1}, "shares_of_the_lowest_empty_state_percent": {"Bi 6p": 46, "Tl 6p": 34, "Cl 3p": 7, "the rest": 12}}, "structure": {"cell": {"a": 7.812, "b": 8.101, "c": 13.766, "beta": 124.13}, "sites": [["Fr", "4e", 0.2355, 0.0516, 0.7508], ["Tl", "2a", 0, 0, 0], ["Bi", "2d", 0.5, 0, 0.5], ["Cl", "4e", 0.1871, 0.1872, 0.4708], ["Cl", "4e", 0.287, 0.7211, 0.4737], ["Cl", "4e", 0.3189, 0.0028, 0.265]], "relaxed_in": "r²SCAN+rVV10", "starting_structure": "a guess, made by putting other elements into another crystal's structure, with its cell estimated from like compounds, by learned potentials and a fit to DFT's volumes"}, "ground_state": {"method": "r²SCAN+rVV10", "program": "our DFT code", "energy_above_hull_meV_per_atom": 12, "magnetic_order": "none"}, "notes_on_the_results": {"notes": ["Part of Tl 6p lies far down, among the s bands, which pull its lower mark down to −15.1 eV, and can pull its centre too, which comes out at −6.19 eV, so neither is given as a value.", "Part of Bi 6p lies far down, among the s bands, which pull its lower mark down to −15.1 eV, and can pull its centre too, which comes out at −5.71 eV, so neither is given as a value."]}, "run_times": {"this_property": ["Our DFT code, r²SCAN+rVV10 single point with density of states (20 atoms, 36 k-points, 245-point k-mesh for the density of states): 2.2 min on 16 vCPUs (Intel Xeon)."]}}